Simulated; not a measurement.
{"formula": "Ba3Ge5", "space_group": "Cmcm", "property": "Bader charges", "method": {"name": "r²SCAN, with Bader's analysis of the density", "program": "our DFT code", "known_error": "In our tests on over 100 crystals, our DFT code's and VASP's mean charges of an element differed by 0.01 e in the median, and by about 0.3 e at most, in perchlorates, where our DFT code's match a calculation with all the electrons."}, "notes": ["Sites are numbered by element in the order of the structure's list, and are given only where an element's atoms differ by 0.05 e or more.", "A Bader charge is not an oxidation state: in a salt it's usually smaller, and in an alloy it also counts how the atoms share the space.", "Our own script averages the atoms' charges, and gives any maximum of the density on a bond between two like atoms of a non-metal or metalloid to those atoms.", "Electrons between the atoms, as in an electride, count as an atom's unless the density has a maximum there."], "structure": {"cell": {"a": 10.362, "b": 8.686, "c": 10.388}, "sites": [["Ba", "4c", 0, 0.1544, 0.25], ["Ba", "8e", 0.2892, 0, 0], ["Ge", "4c", 0, 0.5716, 0.25], ["Ge", "8f", 0, 0.2045, 0.5732], ["Ge", "8g", 0.1785, 0.7843, 0.25]], "relaxed_in": "r²SCAN", "starting_structure": "a calculated one from the Materials Project"}, "values": {"mean_charges_e": {"Ba": 1.21, "Ge": -0.72}, "charges_of_unlike_sites_e": {"Ge1": -0.57, "Ge2": -0.75, "Ge3": -0.78}, "mean_basin_volumes_Å3": {"Ba": 28.9, "Ge": 29.4}}, "ground_state": {"method": "r²SCAN", "program": "our DFT code", "energy_above_hull_meV_per_atom": 13, "magnetic_order": "none"}, "run_times": {"this_property": ["Our DFT code, r²SCAN single point with Bader charges (16 atoms, 192 k-points): 20 s on 16 vCPUs (AMD EPYC)."]}}